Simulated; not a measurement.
{"formula": "Mg5Hf", "space_group": "P4/mmm", "property": "optical response and colour of a metal", "method": {"name": "r²SCAN", "program": "dft", "known_error": "In our tests on 21 metals, its reflectance near 633 nm missed the measured one by 4 percentage points in the median, but by 19 to 28 in copper, TiN and AuAl₂, and in an earlier test by 38 in VN."}, "notes": ["The spectrum is that of independent particles, without local fields or spin–orbit coupling. The free electrons' damping isn't calculated, but taken as 0.1 eV. The transitions between bands are smeared by 0.1 eV, and their lifetimes, which would smooth peaks and dips, are left out.", "A reflectance is a flat surface's at normal incidence, and the colour is that of its mirror reflection in daylight. They and ε are means over polarisations. The film is free-standing and has that mean ε, and the sunlight is AM1.5G. The sphere is far smaller than the wavelength, and a value for a range is a mean over photon energy.", "The lowest plasmon is taken as the first energy at which ε₁ rises through zero with an ε₂ under 2, or under 5 if that zero is sharp. The strongest peak of energy loss can lie far higher. Over 8 eV ε₁ often grazes zero, so the plasmon can be many eV wide, and another zero could have counted. Its energy hasn't been tested against measurement."], "structure": {"cell": {"a": 3.178, "c": 13.09}, "sites": [["Mg", "1a", 0, 0, 0], ["Mg", "2g", 0, 0, 0.3345], ["Mg", "2h", 0.5, 0.5, 0.1664], ["Hf", "1d", 0.5, 0.5, 0.5]], "relaxed_in": "r²SCAN", "starting_structure": "a calculated one from the Alexandria database"}, "values": {"unscreened_plasma_energy_of_free_electrons_eV": 5.0, "least_unscreened_plasma_energy_over_polarisations_eV": 3.91, "polarisation_of_plasmon_and_onset": "across c", "lowest_plasmon_eV": 12.18, "interband_onset_eV": null, "reflectance_percent": {"450 nm": 81, "550 nm": 81, "633 nm": 80, "650 nm": 78}, "permittivity_at_633_nm": {"ε1": -31, "ε2": 29}, "interband_ε2": {"0.5 eV": 47, "0.75 eV": 58, "1 eV": 73, "1.25 eV": 70, "1.5 eV": 40, "2 eV": 25, "3 eV": 6.1, "5 eV": 1.7}, "plasmonic_quality_−ε1/ε2_at_633_nm": 1.1, "colour_CIELAB": {"L*": 92, "a*": -1, "b*": 0, "C*": 1}, "sunlight_absorbed_by_an_opaque_piece_percent": 23, "daylight_through_a_10_nm_film_percent": 16, "width_of_hyperbolic_range_eV": 0.0, "absorption_of_a_small_sphere_in_water_um2_per_um3": {"400 to 700 nm": 8.8, "700 to 1350 nm": 2.5}, "mean_interband_ε2_from_800_to_2500_nm": 60}, "ground_state": {"method": "r²SCAN", "program": "dft", "energy_above_hull_meV_per_atom": 52, "magnetic_order": "none"}, "notes_on_the_results": {"notes": ["The free electrons' plasma energy is 5.00 eV (5.5 across c and 3.9 along c). The plasmon is given for light polarised across c, where the crystal conducts best. That polarisation's ε₁ first rises through zero at 0.88 eV, but with an ε₂ of 61 that is too damped to count as a plasmon. The lowest zero that is sharp, or has little loss, is the plasmon at 12.18 eV.", "Up to 8 eV, the mean ε₂ of the transitions between bands has a local peak of 74 at 1.1 eV. For light polarised across c, the ε₂ of the transitions between bands is already over 1 at 0.3 eV, the lowest energy that is looked at, so no onset is given. A clear window, in which it stays under 1 just above the plasmon, is looked for only where the plasmon lies under 5 eV.", "The absorption of a small sphere of it in water has no strong, clear peak between 0.5 and 5 eV, but rises to 313 μm² per μm³ by 5 eV. The sphere's plasmon needs ε₁ near −3.5 and a small ε₂.", "From 0.44 eV to 0.87 eV, ε₁ is negative for one polarisation and positive for another, and that is the widest of several such stretches. But to count as hyperbolic it has to be larger in size than ε₂ in both, and no such range is 0.05 eV wide. Within that stretch it comes nearest at 0.60 eV, where ε is −41 + 54i across c and 37 + 71i along c."]}, "run_times": {"this_property": ["r²SCAN single point with independent-particle optics (6 atoms, 484 k-points, 242-point k-mesh for the optics, 82 bands, k·p interpolation between the k-points): 54 s on 4 vCPUs (AMD EPYC)."]}}